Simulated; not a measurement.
{"formula": "NiPd4", "space_group": "I4/mmm", "property": "orbital make-up of the electronic states", "method": {"name": "r²SCAN, with Löwdin's projections of the states", "program": "our DFT code", "known_error": "In our tests on 61 crystals, our DFT code and VASP agreed within 0.05 eV on a centre and 1 point on a share nine times in ten, but another choice of orbitals often changes a share by 10 to 60% of itself, and typically moves a centre by 0.1 eV, or by 0.3 for an early metal's d and 0.7 for a metal's p."}, "notes": ["Our DFT code projects the states on free atoms' orbitals, made orthogonal by Löwdin's method, and our own script averages over energy, so counts and shares are approximate.", "A shell's centre is the mean energy of the middle 80% of its filled states, over all its element's atoms, and its marks are the means around their 10% and 90% points. Its count includes its share of the bonds, so a formally empty shell has one too.", "Energies are from the Fermi level, and states are counted down to −12 eV. A shell may have gaps between its marks, so its centre is a mean and needn't be a level. Weight in a distant band can pull a mark far out, and the centre too.", "Densities of states are of both spins, and are converged to about 5%, except beside narrow peaks and in dips. Those at the Fermi level are averaged over about 0.1 eV, so beside a steep edge they take in its tail.", "The rest of the states lies in shells that aren't named, such as most elements' outer s, or in no orbital, as between the atoms. Most metals' empty p shells aren't projected on, so their neighbours' counts and shares take in part of that weight.", "The remaining notes are on the crystal's structure and ground state.", "r²SCAN can give a metal moments that are too large, or that the real one lacks, and can choose the wrong order."], "values": {"filled_shells": {"Ni 3d": {"electrons_per_atom": 8.7, "centre_eV": -2.18, "lower_mark_eV": -4.3, "upper_mark_eV": -0.6}, "Pd 4d": {"electrons_per_atom": 9.3, "centre_eV": -2.68, "lower_mark_eV": -4.7, "upper_mark_eV": -0.6}}, "states_at_the_fermi_level_per_eV_per_atom": 0.95, "mean_states_per_eV_per_atom_in_ranges_from_the_fermi_level": {"−1.5 to 0 eV": 1.83, "−0.3 to 0 eV": 1.26, "0 to 0.3 eV": 0.88, "0 to 1.5 eV": 0.52}, "shares_at_the_fermi_level_percent": {"Pd 4d": 70, "Ni 3d": 21, "the rest": 9}, "states_at_the_fermi_level_per_eV_per_atom_of_its_element": {"Ni 3d": 0.98, "Pd 4d": 0.83}}, "structure": {"cell": {"a": 2.746, "c": 18.782}, "sites": [["Ni", "2a", 0, 0, 0], ["Pd", "4e", 0, 0, 0.1968], ["Pd", "4e", 0, 0, 0.4103]], "relaxed_in": "r²SCAN", "starting_structure": "a calculated one from the Alexandria database"}, "ground_state": {"method": "r²SCAN", "program": "our DFT code", "energy_above_hull_meV_per_atom": 2, "magnetic_order": "ferromagnetic"}, "notes_on_the_results": {"notes": ["Within 1.5 eV of the Fermi level the density of states, per eV and atom and averaged over about 0.1 eV, is highest (2.16) at −1.30 eV. Within 1.5 eV of the Fermi level it is lowest (0.24) at +1.20 eV."]}, "run_times": {"this_property": ["Our DFT code, r²SCAN single point with density of states (5 atoms, 13×13×13 k-mesh, 24×24×24 k-mesh for the density of states, spin-polarised): 45 s on 16 vCPUs (AMD EPYC)."]}}